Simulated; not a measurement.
{"property": "core-level binding energies and their shifts (XPS)", "surface": "bare Rh(111)", "species": "TaCl5 (tantalum pentachloride), adsorbed whole. Its Ta is bonded to 3 Rh of the surface; 2 of its Cl are each bonded to 1 Rh of the surface; 2 of its Cl are each bonded to 2 Rh of the surface.", "structure_from": "r²SCAN+rVV10 in our DFT code relaxed it, after a search with a learned potential. It's the lowest structure found in which the adsorbate stays whole, and its reactions, which may lead lower, weren't searched for. In that functional it lies at -3.58 eV from the clean slab and the free adsorbate.", "series": ["Core levels after adsorption of compounds of Ta on bare Rh(111), changing the ligands", "Core levels after adsorption of the compounds MCl5 on bare Rh(111), changing the central atom M", "Core levels after adsorption of TaCl5 on the close-packed faces of bare metals, changing the metal"], "slab": "The slab was cut from the bulk crystal, with 4 atomic layers. The lowest 2 are held at the bulk's places. Here its cell has 64 Rh, Ta and 5 Cl in all, on 0.99 nm², which makes 1.01 of the added species per nm².", "definition": "A binding energy is the energy that takes one electron out of that atom's core shell, with the other electrons relaxed and the nuclei held, as in the main line of an X-ray photoelectron spectrum (XPS). It counts from the Fermi level. For a shift from a gas, the clean face's work function is added. A shift is this line less the other, so that a positive one is a higher binding energy. Its initial-state part is the change in the depth of the shell's Kohn–Sham level without a hole, and its final-state part is the rest, which is negative where the hole is better screened. Satellites, multiplets and vibrations are left out.", "method": "Plane-wave PAW DFT in VASP 6.6.1, in r²SCAN, RPBE and PBEsol, all on that one structure, with a cutoff of 450 eV, real-space projectors, Gaussian smearing of 0.15 eV, a Γ-centred 3×3 mesh, and the Coulomb kernel cut off across the vacuum. The PAW files are Rh, Ta_pv and Cl_GW. Each energy is the difference of two self-consistent total energies, with and without the hole (ΔSCF). The hole is spherical and has no spin, and the rest of the core is frozen. The runs have no spin. The electron goes to the Fermi level. Our own classical correction, for a charge and its mirror image with the calculated dipole, takes out the repulsion of the hole's periodic images. Charges are Bader's, from critic2, and count the hole's own. They're only a rough guide to a shift, since a hole makes its atom's basin swell, and the border between two atoms of one element moves easily. So a species' gain of Bader electrons overstates what the hole draws from the slab, most of all where its atom is bonded to the surface. A bond here is a distance within about 0.4 Å of the sum of two covalent radii.", "scale": "The calculation gives only differences, so each functional is made to match one measured line of each element, which no shift depends on: Ta 4f7/2 at 21.6 eV from the Fermi level in tantalum (as given by the X-Ray Data Booklet); Cl 2p3/2 at 207.39 eV in HCl gas (as given by Beach, 1985); Rh 3d5/2 at 307.2 eV from the Fermi level in rhodium (as given by the X-Ray Data Booklet).", "known_errors": "Our lab check was on faces of metals, clean and with atoms or small molecules. r²SCAN missed 19 measured shifts of the substrate's own top atoms by 0.07 eV on average, or 20% of their mean size (RPBE by 0.06 eV and PBEsol by 0.06 eV), and by 0.1 at most, and had the right sign in 15 of the 15 of 0.2 eV or more. It missed 34 binding energies by 0.20 eV on average, or 0.05% (RPBE by 0.26 eV and PBEsol by 0.27 eV), and by 0.7 at most. In a change of those from one species or surface to another it missed by 0.29 eV, or 23% of the changes' mean size. That met our own marks. It had no case like this one, with such a species on this sort of substrate, so these values' errors may be larger. A transition metal's own line in a compound is less sure: r²SCAN missed 6 measured shifts of Ti, Cr, Fe and Co between gases by 0.45 eV on average, or 18% (HSE06 by 0.30 eV). The scale of Ta is set in a metallic crystal, and carries over to other materials less well. On such scales r²SCAN's binding energies of gases were off from measurements by -0.1 to +0.1 eV for Sn, -1.2 to -0.3 eV for Ti, -1.1 to -0.3 eV for Cr, +0.3 to +0.4 eV for Fe and +0.2 to +0.9 eV for Co (at most 0.3%), and no other element was tested. A distance between such a line and another element's has that error too, and shifts between like compounds should be surer. On the molecules by which we chose the PAW files, r²SCAN's shifts differed on average from those of all-electron PySCF, whose whole core relaxes, by 0.19 eV for Ta (6%; 3 molecules; 0.07 eV in the final-state part alone) and 0.09 eV for Cl (3%; 7 molecules; 0.03 eV in the final-state part alone). No all-electron calculation has tested the frozen core of Rh. In tests on Al, Cu or Ru, a line moved by 0.02 eV on average and 0.07 at most with the holes twice as far apart, at the same coverage (6 holes, in PBEsol); by 0.01 eV on average and 0.02 at most with a finer k-mesh (6 holes, in PBEsol); by 0.04 eV on average and 0.14 at most with a cutoff of 600 eV and exact projectors (6 holes, in r²SCAN). At the top of a tall species the holes' distance moved one by 0.11 eV. No thicker slab of a metal was tested. No shift of a surface species from a free molecule was checked against measurements, and such a one also has the error of the face's vacuum level. The lines are for this coverage, and include the field of the species in the other cells. In three PBEsol tests outside metals, a quarter of the coverage moved a line by 0.14 to 0.37 eV, or 14 to 27% of the species' change to the vacuum level. A line also depends on its structure: bonds 0.02 Å shorter moved one molecule's Hf 4f by 0.22 eV.", "substrate": {"about": "Its own lines are of a hole in a supercell of 64 atoms of the bulk crystal, at the slab's calculated lattice. The scales' crystals have lattices of their own, so even a pure metal's line can differ a little from the one that sets its scale.", "binding_energy_eV": {"Rh 3d5/2": {"r²SCAN": 307.22, "RPBE": 307.22, "PBEsol": 307.22}}, "clean_face's_work_function_eV": {"r²SCAN": 5.14, "RPBE": 4.97, "PBEsol": 5.29}, "work_function_with_the_species_in_r²SCAN_eV": 5.53}, "lines": [{"line": "Ta 4f7/2", "atom": "Ta1", "which_is": "Ta in TaCl5, bonded to 5 Cl, and to 3 Rh of the surface", "atoms_like_it_with_itself": 1, "bond_lengths_ang": {"Cl": [2.36, 2.39, 2.39, 2.59, 2.6], "surface Rh": [2.45, 2.79, 2.82]}, "height_over_the_clean_face's_outermost_heavy_atom_ang": 2.2, "binding_energy_eV": {"r²SCAN": 24.35, "RPBE": 24.11, "PBEsol": 24.04}, "shifts": [{"from": "free TaCl5's Ta bonded to 5 Cl", "eV": {"r²SCAN": -4.36, "RPBE": -4.22, "PBEsol": -3.92}, "initial-state_part_in_r²SCAN_eV": -1.16, "final-state_part_in_r²SCAN_eV": -3.2}], "in_r²SCAN": {"bader_charge_without_and_with_the_hole_e": [2.1, 1.6], "species'_gain_of_bader_electrons_with_the_hole": 1.24, "correction_for_the_hole's_images_already_included_eV": 0.0}}, {"line": "Cl 2p3/2", "atom": "Cl2", "which_is": "Cl in TaCl5, bonded to Ta, and to 2 Rh of the surface", "atoms_like_it_with_itself": 2, "bond_lengths_ang": {"Ta": [2.59], "surface Rh": [2.46, 2.56]}, "height_over_the_clean_face's_outermost_heavy_atom_ang": 2.1, "binding_energy_eV": {"r²SCAN": 198.71, "RPBE": 198.76, "PBEsol": 198.8}, "shifts": [{"from": "free TaCl5's Cl bonded to Ta (the mean of 5 such atoms, at 205.97 eV in r²SCAN, which lie from 205.54 to 206.26)", "eV": {"r²SCAN": -2.12, "RPBE": -2.13, "PBEsol": -1.87}, "initial-state_part_in_r²SCAN_eV": 0.64, "final-state_part_in_r²SCAN_eV": -2.76}], "in_r²SCAN": {"bader_charge_without_and_with_the_hole_e": [-0.49, -0.03], "species'_gain_of_bader_electrons_with_the_hole": 0.67, "correction_for_the_hole's_images_already_included_eV": -0.01}}, {"line": "Cl 2p3/2", "atom": "Cl3", "which_is": "Cl in TaCl5, bonded to Ta, and to Rh of the surface", "atoms_like_it_with_itself": 2, "bond_lengths_ang": {"Ta": [2.39], "surface Rh": [2.39]}, "height_over_the_clean_face's_outermost_heavy_atom_ang": 2.5, "binding_energy_eV": {"r²SCAN": 198.79, "RPBE": 198.81, "PBEsol": 198.82}, "shifts": [{"from": "free TaCl5's Cl bonded to Ta (the mean of 5 such atoms, at 205.97 eV in r²SCAN, which lie from 205.54 to 206.26)", "eV": {"r²SCAN": -2.04, "RPBE": -2.08, "PBEsol": -1.85}, "initial-state_part_in_r²SCAN_eV": 0.53, "final-state_part_in_r²SCAN_eV": -2.57}], "in_r²SCAN": {"bader_charge_without_and_with_the_hole_e": [-0.48, -0.01], "species'_gain_of_bader_electrons_with_the_hole": 0.71, "correction_for_the_hole's_images_already_included_eV": -0.01}}, {"line": "Cl 2p3/2", "atom": "Cl4", "which_is": "Cl in TaCl5, bonded to Ta", "atoms_like_it_with_itself": 1, "bond_lengths_ang": {"Ta": [2.36]}, "height_over_the_clean_face's_outermost_heavy_atom_ang": 4.5, "doubt": "The hole draws much of an electron from the slab, although it lies over 4 Å above the surface. That state may be weak in a spectrum, whose main line would then lie higher.", "binding_energy_eV": {"r²SCAN": 197.74, "RPBE": 197.82, "PBEsol": 197.82}, "shifts": [{"from": "free TaCl5's Cl bonded to Ta (the mean of 5 such atoms, at 205.97 eV in r²SCAN, which lie from 205.54 to 206.26)", "eV": {"r²SCAN": -3.09, "RPBE": -3.07, "PBEsol": -2.85}, "initial-state_part_in_r²SCAN_eV": -1.15, "final-state_part_in_r²SCAN_eV": -1.94}], "in_r²SCAN": {"bader_charge_without_and_with_the_hole_e": [-0.56, 0.03], "species'_gain_of_bader_electrons_with_the_hole": 0.85, "correction_for_the_hole's_images_already_included_eV": -0.12}}, {"line": "Rh 3d5/2", "atom": "Rh5", "which_is": "surface Rh bonded to 9 Rh, and to Cl and Ta of the species", "atoms_like_it_with_itself": 2, "bond_lengths_ang": {"Rh": "2.66 to 2.82", "species Cl": [2.39], "species Ta": [2.79]}, "height_over_the_clean_face's_outermost_heavy_atom_ang": 0.2, "binding_energy_eV": {"r²SCAN": 307.03, "RPBE": 307.01, "PBEsol": 307.01}, "shifts": [{"from": "the substrate's own line", "eV": {"r²SCAN": -0.19, "RPBE": -0.21, "PBEsol": -0.21}, "initial-state_part_in_r²SCAN_eV": -0.31, "final-state_part_in_r²SCAN_eV": 0.12}], "in_r²SCAN": {"bader_charge_without_and_with_the_hole_e": [-0.03, -0.13], "correction_for_the_hole's_images_already_included_eV": 0.0}}, {"line": "Rh 3d5/2", "atom": "Rh6", "which_is": "surface Rh bonded to 9 Rh, and to Cl of the species", "atoms_like_it_with_itself": 4, "bond_lengths_ang": {"Rh": "2.65 to 2.73", "species Cl": [2.52]}, "height_over_the_clean_face's_outermost_heavy_atom_ang": 0.1, "binding_energy_eV": {"r²SCAN": 306.83, "RPBE": 306.82, "PBEsol": 306.83}, "shifts": [{"from": "the substrate's own line", "eV": {"r²SCAN": -0.39, "RPBE": -0.4, "PBEsol": -0.38}, "initial-state_part_in_r²SCAN_eV": -0.47, "final-state_part_in_r²SCAN_eV": 0.08}], "in_r²SCAN": {"bader_charge_without_and_with_the_hole_e": [0.05, -0.07], "range_of_the_like_atoms'_initial-state_shifts_from_this_one_eV": [0.0, 0.06], "correction_for_the_hole's_images_already_included_eV": 0.0}}, {"line": "Rh 3d5/2", "atom": "Rh7", "which_is": "surface Rh bonded to 9 Rh, and to Ta of the species", "atoms_like_it_with_itself": 1, "bond_lengths_ang": {"Rh": "2.60 to 2.74", "species Ta": [2.45]}, "height_over_the_clean_face's_outermost_heavy_atom_ang": -0.1, "binding_energy_eV": {"r²SCAN": 307.01, "RPBE": 306.99, "PBEsol": 306.97}, "shifts": [{"from": "the substrate's own line", "eV": {"r²SCAN": -0.21, "RPBE": -0.23, "PBEsol": -0.25}, "initial-state_part_in_r²SCAN_eV": -0.48, "final-state_part_in_r²SCAN_eV": 0.27}], "in_r²SCAN": {"bader_charge_without_and_with_the_hole_e": [-0.18, -0.26], "correction_for_the_hole's_images_already_included_eV": 0.0}}], "agreement_of_the_functionals": {"shifts_whose_sign_they_agree_on": 7, "shifts_whose_sign_they_disagree_on": 0, "their_mean_span": "0.17 eV, or 10% of the shifts' mean size"}, "clean_face's_top_atoms'_binding_energies_in_r²SCAN_eV": ["Rh bonded to 9 Rh, 0.0 Å deep: 306.79", "Rh bonded to 12 Rh, 2.2 Å deep: 307.41"], "structure": {"about": "In Å, with z along the outward normal. The atoms with lines are numbered, and the rest of the species and the slab's nearest atoms follow.", "cell_ang": [[10.714, 0.0, 0.0], [-5.357, 9.279, 0.0], [0.0, 0.0, 21.0]], "atoms": ["Ta1 0.00 0.00 0.00", "Cl2 2.51 -0.66 -0.06", "Cl3 -2.25 0.73 0.34", "Cl4 0.45 0.27 2.30", "Rh5 -1.89 0.45 -2.00", "Rh6 2.16 2.78 -2.14", "Rh7 0.83 0.44 -2.27", "Cl 0.74 2.49 -0.07", "Cl -0.52 -2.30 0.35", "Rh -0.52 -1.90 -2.02", "Rh 2.20 -1.92 -2.15", "Rh -0.54 2.81 -2.16", "Rh 3.52 0.44 -2.15", "Rh 0.81 -1.11 -4.35", "Rh -0.52 1.20 -4.35", "Rh 2.18 1.22 -4.38", "Rh 3.48 3.52 -4.32", "Rh -4.54 0.44 -2.20", "Rh 3.50 5.08 -2.21", "Rh 4.84 2.76 -2.19", "Rh -3.22 2.77 -2.21", "Rh 0.82 3.53 -4.35", "Rh 0.82 5.11 -2.21", "Rh -3.22 -1.89 -2.20", "Rh -1.83 -1.09 -4.29", "Rh -3.19 1.21 -4.35", "Rh -0.49 7.39 -2.21", "Rh -4.53 5.06 -2.21"]}, "run_times": ["the ground state of a slab in VASP, in PBEsol and then RPBE and then r²SCAN (70 atoms): 1,490 s on 16 vCPUs (AMD EPYC).", "a core hole of a slab in VASP, in PBEsol and then RPBE and then r²SCAN, 7 runs (70 atoms): 1,627 to 2,912 s each on 16 vCPUs (AMD EPYC, Intel Xeon)."]}